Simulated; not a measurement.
{"formula": "Hf2CuP", "space_group": "P2_1/m", "property": "plasma frequency and Fermi velocity", "method": {"name": "r²SCAN", "program": "The DFT code and BoltzTraP2 26.3.1", "known_error": "In our tests on 28 metals, its plasma frequencies missed the measured ones by 13% in the median and were mostly too high, most of all in the magnets Fe and FeSn, at 1.7 and 2.6 times the measured."}, "notes": ["BoltzTraP2 interpolated the bands from 445 irreducible k-points. The sums over the Fermi surface are at 300 K, without spin–orbit coupling. The plasma frequency is Drude's, unscreened. All electrons are taken to have one mean free path λ, which isn't calculated. Correlations that make electrons heavier are left out."], "structure": {"cell": {"a": 5.211, "b": 3.591, "c": 7.47, "beta": 110.14}, "sites": [["Hf", "2e", 0.2185, 0.25, 0.4249], ["Hf", "2e", 0.724, 0.25, 0.928], ["Cu", "2e", 0.6395, 0.25, 0.2866], ["P", "2e", 0.1378, 0.25, 0.7904]], "relaxed_in": "r²SCAN", "starting_structure": "a calculated one, made by putting other elements into a structure from the Materials Project or the Crystallography Open Database and relaxing it with the learned potential PET-OMat"}, "values": {"plasma_frequency_eV": 4.02, "rms_fermi_velocity_1e5_m_per_s": 4.5, "resistivity_times_mean_free_path_1e-16_ohm_m2": 14.2, "lowest_plasma_frequency_eV": 2.49, "highest_plasma_frequency_eV": 5.62, "resistivity_times_mean_free_path_along_best_axis_1e-16_ohm_m2": 7.15, "resistivity_times_mean_free_path_along_worst_axis_1e-16_ohm_m2": 36.2}, "ground_state": {"method": "r²SCAN", "program": "dft", "energy_above_hull_meV_per_atom": 0, "magnetic_order": "none"}, "notes_on_the_results": {"notes": ["The plasma frequency is 5.62 eV along b, 3.26 at 6° from a and 2.49 at 6° from the normal to the ab plane, with a root mean square of 4.02. On their own k-mesh, these sums have 0.50 states per eV and atom at the Fermi level.", "The resistivity times λ is 7.15 × 10⁻¹⁶ Ω m² along b, 22.7 at 9° from a and 36.2 at 9° from the normal to the ab plane, with a harmonic mean of 14.2."]}, "run_times": {"this_property": ["r²SCAN single point with band energies, 3 runs (8 atoms, 324 k-points): from 12 s (bands at 162 k-points) to 15 s (bands at 320 k-points) on 16 vCPUs (AMD EPYC), summing to 40 s.", "BoltzTraP2, band interpolation and Boltzmann transport, 2 runs (8 atoms, 5 bands): 3 s (162 irreducible k-points) and 3 s (445 irreducible k-points) on 4 vCPUs (AMD EPYC).", "Together these used 11 vCPU-minutes."]}}